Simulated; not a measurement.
{"formula": "Ti12Al3Sn", "space_group": "Pmmm", "property": "Bader charges", "method": {"name": "r²SCAN, with Bader's analysis of the density", "program": "our DFT code", "known_error": "In our tests on over 100 crystals, our DFT code's and VASP's mean charges of an element differed by 0.01 e in the median, and by about 0.3 e at most, in perchlorates, where our DFT code's match a calculation with all the electrons."}, "notes": ["Sites are numbered by element in the order of the structure's list, and are given only where an element's atoms differ by 0.05 e or more.", "A Bader charge is not an oxidation state: in a salt it's usually smaller, and in an alloy it also counts how the atoms share the space.", "Our own script averages the atoms' charges, and gives any maximum of the density on a bond between two like atoms of a non-metal or metalloid to those atoms.", "Electrons between the atoms, as in an electride, count as an atom's unless the density has a maximum there.", "The values leave out spin–orbit coupling.", "The remaining notes are on the crystal's structure and ground state.", "r²SCAN can give a metal moments that are too large, or that the real one lacks, and can choose the wrong order."], "caution": "The crystal's structure or ground state is in some doubt; see the notes after the results.", "structure": {"cell": {"a": 5.187, "b": 5.19, "c": 10.336}, "sites": [["Ti", "2i", 0.2517, 0, 0], ["Ti", "2j", 0.2462, 0, 0.5], ["Ti", "2r", 0, 0.5, 0.1244], ["Ti", "2r", 0, 0.5, 0.3721], ["Ti", "4v", 0.5, 0.2478, 0.2442], ["Al", "1f", 0.5, 0.5, 0], ["Al", "2q", 0, 0, 0.2507], ["Sn", "1h", 0.5, 0.5, 0.5]], "relaxed_in": "r²SCAN", "starting_structure": "a calculated one from the Alexandria database"}, "values": {"mean_charges_e": {"Ti": 0.52, "Al": -1.46, "Sn": -1.85}, "charges_of_unlike_sites_e": {"Ti1": 0.5, "Ti2": 0.55, "Ti3": 0.47, "Ti4": 0.56, "Ti5": 0.52, "Al1": -1.49, "Al2": -1.44}, "mean_basin_volumes_Å3": {"Ti": 14.9, "Al": 23.6, "Sn": 28.6}}, "ground_state": {"method": "r²SCAN", "program": "our DFT code", "energy_above_hull_meV_per_atom": 55, "magnetic_order": "ferromagnetic", "kind_of_order_is_decided_in_this_method": false}, "notes_on_the_results": {"notes": ["The remaining notes are on the crystal's structure and ground state.", "The magnetic order is undecided, since the lowest states are too close to rank with confidence."]}, "run_times": {"this_property": ["Our DFT code, r²SCAN single point with Bader charges, 2 runs (16 atoms, 300 k-points, spin-polarised): 54 s to 2.0 min each on 16 vCPUs (Intel Xeon)."]}}